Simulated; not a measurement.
{"formula": "GdCu6", "space_group": "Pnma", "property": "Mössbauer parameters", "of": {"nucleus": "155Gd"}, "method": {"name": "r²SCAN", "program": "dft", "known_error": "In our tests its isomer shifts missed 17 measured ones by 0.02 mm/s on average, of a range of 0.7."}, "notes": ["The parameters are for atoms at rest. Velocities are for the γ ray of 86.5 keV. The coupling is eQVzz, for the ground level's tabulated quadrupole moment Q of +1270 mb (Stone, IAEA, INDC(NDS)-0833, 2021).", "The isomer shift is against a source in SmPd₃, from the density at the nucleus by a straight line that is fitted to the measured shifts of 17 sites. Thirteen of those sites are in closely related silicides, and none is in an oxide. In our tests on three metals, Vzz was 0.4 to 1.6 times the measured one.", "Spin–orbit coupling is left out, which can move the gradients at and beside Gd. In our tests it moved some heavy elements' by next to nothing, and Bi's in Bi₂Se₃ by over half.", "The gradients are those of the magnetic state, whose order, uneven filling of the orbitals or slight distortion can give a site a gradient or an asymmetry that the structure's symmetry forbids.", "The remaining notes are on the crystal's structure and ground state.", "r²SCAN can choose the wrong magnetic order in a metal."], "caution": "The crystal's structure or ground state is in some doubt; see the notes after the results.", "structure": {"cell": {"a": 7.963, "b": 4.965, "c": 9.99}, "sites": [["Gd", "4c", 0.2406, 0.25, 0.0645], ["Cu", "4c", 0.0975, 0.25, 0.5162], ["Cu", "4c", 0.183, 0.25, 0.7542], ["Cu", "4c", 0.3538, 0.25, 0.3573], ["Cu", "4c", 0.4397, 0.25, 0.5945], ["Cu", "8d", 0.0656, 0.0053, 0.3083]], "relaxed_in": "r²SCAN", "starting_structure": "a calculated one from the Materials Project"}, "values": {"sites": {"Gd": {"isomer_shift_mm_per_s": 0.32, "quadrupole_coupling_mm_per_s": 1.41, "Vzz_1e21_V_per_m2": 3.2, "asymmetry": 0.15, "Vzz_axis": "along c (towards a neighbouring Cu)"}}}, "ground_state": {"method": "r²SCAN", "program": "dft", "energy_above_hull_meV_per_atom": 15, "magnetic_order": "antiferromagnetic", "kind_of_order_is_decided_in_this_method": false}, "notes_on_the_results": {"notes": ["No hyperfine field is given, since in our tests at Eu and Gd its contact part was 3 to 8 times the whole measured field.", "The remaining notes are on the crystal's structure and ground state.", "The magnetic order is undecided, since the lowest states are too close to rank with confidence."]}, "run_times": {"this_property": ["r²SCAN single point with electric field gradients (56 atoms, 128 k-points, spin-polarised): 19 min on 32 vCPUs (Intel Xeon).", "r²SCAN single point with electric field gradients (56 atoms, 80 k-points, spin-polarised): 27 min on 16 vCPUs (AMD EPYC).", "Together these used 17 vCPU-hours."]}}